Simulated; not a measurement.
{"formula": "Rh3Zn", "space_group": "C2/m", "property": "orbital make-up of the electronic states", "method": {"name": "r²SCAN, with Löwdin's projections of the states", "program": "our DFT code", "known_error": "In our tests on 61 crystals, our DFT code and VASP agreed within 0.05 eV on a centre and 1 point on a share nine times in ten, but another choice of orbitals often changes a share by 10 to 60% of itself, and typically moves a centre by 0.1 eV, or by 0.3 for an early metal's d and 0.7 for a metal's p."}, "notes": ["Our DFT code projects the states on free atoms' orbitals, made orthogonal by Löwdin's method, and our own script averages over energy, so counts and shares are approximate.", "A shell's centre is the mean energy of the middle 80% of its filled states, over all its element's atoms, and its marks are the means around their 10% and 90% points. Its count includes its share of the bonds, so a formally empty shell has one too.", "In our tests against measurement (in arXiv:1505.05245 and arXiv:2007.11150), r²SCAN put the d states of Zn and Cd 1.6 to 3.2 eV too high.", "Energies are from the Fermi level, and states are counted down to −12 eV, or −17 for Zn 3d. A shell may have gaps between its marks, so its centre is a mean and needn't be a level. Weight in a distant band can pull a mark far out, and the centre too.", "Densities of states are of both spins, and are converged to about 5%, except beside narrow peaks and in dips. Those at the Fermi level are averaged over about 0.1 eV, so beside a steep edge they take in its tail.", "The rest of the states lies in shells that aren't named, such as most elements' outer s, or in no orbital, as between the atoms. Most metals' empty p shells aren't projected on, so their neighbours' counts and shares take in part of that weight."], "structure": {"cell": {"a": 8.862, "b": 2.713, "c": 4.612, "beta": 100.42}, "sites": [["Rh", "2a", 0, 0, 0], ["Rh", "4i", 0.2519, 0, 0.7528], ["Zn", "2d", 0, 0.5, 0.5]], "relaxed_in": "r²SCAN", "starting_structure": "a calculated one from the Alexandria database"}, "values": {"filled_shells": {"Rh 4d": {"electrons_per_atom": 8.3, "centre_eV": -2.79, "lower_mark_eV": -5.2, "upper_mark_eV": -0.6}, "Zn 3d": {"electrons_per_atom": 10.0, "centre_eV": -7.14, "lower_mark_eV": -7.4, "upper_mark_eV": -6.2}}, "states_at_the_fermi_level_per_eV_per_atom": 1.01, "mean_states_per_eV_per_atom_in_ranges_from_the_fermi_level": {"−1.5 to 0 eV": 1.22, "−0.3 to 0 eV": 0.91, "0 to 0.3 eV": 0.96, "0 to 1.5 eV": 0.7}, "shares_at_the_fermi_level_percent": {"Rh 4d": 91, "Zn 3d": 1, "the rest": 9}, "states_at_the_fermi_level_per_eV_per_atom_of_its_element": {"Rh 4d": 1.22, "Zn 3d": 0.029}}, "ground_state": {"method": "r²SCAN", "program": "our DFT code", "energy_above_hull_meV_per_atom": 41, "magnetic_order": "none"}, "notes_on_the_results": {"notes": ["Within 1.5 eV of the Fermi level the density of states, per eV and atom and averaged over about 0.1 eV, is highest (1.50) at −0.70 eV. Within 1.5 eV of the Fermi level it is lowest (0.34) at the upper end of that range.", "The remaining notes are on the crystal's structure and ground state.", "Another structure of this formula, one from the Materials Project in space group I4/mmm, lies 26 meV per atom below the crystal."]}, "run_times": {"this_property": ["Our DFT code, r²SCAN single point with density of states (4 atoms, 1,568 k-points, 9,375-point k-mesh for the density of states): 39 s on 16 vCPUs (Intel Xeon)."]}}